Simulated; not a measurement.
{"formula": "Ba4In3Si", "space_group": "Pmm2", "property": "electric field gradients and quadrupole couplings", "method": {"name": "r²SCAN", "program": "dft", "known_error": "In our tests on 74 crystals, none a known magnet or with a U, 83 quadrupole couplings lay typically 10% from the measured ones, but small ones can be far off, and in four salts with nearly degenerate d orbitals Fe's Mössbauer splittings were mostly 1.6 to 3 times too large."}, "notes": ["The gradients are for atoms at rest. Vzz is the tensor's principal value of largest size. A coupling is the size of eQVzz/h, for the isotope's tabulated quadrupole moment Q (Stone, IAEA, INDC(NDS)-0833, 2021). A site's number counts its element's sites in the structure's order.", "Spin–orbit coupling is left out, which can move the gradients at and beside In. In our tests it moved some heavy elements' by next to nothing, and Bi's in Bi₂Se₃ by over half.", "The gradients are those of the magnetic state, whose order, uneven filling of the orbitals or slight distortion can give a site a gradient or an asymmetry that the structure's symmetry forbids. Where it makes a site's atoms differ, the largest is given. An NQR line leaves out the hyperfine field of that order, which would split it."], "caution": "Some of these results are doubtful; see the notes after them.", "values": {"sites": {"Ba1": {"Vzz_1e21_V_per_m2": 2.92, "asymmetry": 0.6, "isotope": "137Ba", "quadrupole_coupling_size_MHz": 16.7, "highest_NQR_line_MHz": 8.84}, "Ba2": {"Vzz_1e21_V_per_m2": null}, "Ba3": {"Vzz_1e21_V_per_m2": null}, "Ba4": {"Vzz_1e21_V_per_m2": -2.59, "asymmetry": 0.85, "isotope": "137Ba", "quadrupole_coupling_size_MHz": 14.8, "highest_NQR_line_MHz": 8.25}, "In1": {"Vzz_1e21_V_per_m2": 12.3, "asymmetry": 0.36, "Vzz_axis": "along b", "isotope": "115In", "quadrupole_coupling_size_MHz": 230, "highest_NQR_line_MHz": 37.9}, "In2": {"Vzz_1e21_V_per_m2": -4.43, "asymmetry": 0.2, "Vzz_axis": "along c", "isotope": "115In", "quadrupole_coupling_size_MHz": 82.7, "highest_NQR_line_MHz": 13.7}, "In3": {"Vzz_1e21_V_per_m2": 11.9, "asymmetry": 0.24, "Vzz_axis": "along b", "isotope": "115In", "quadrupole_coupling_size_MHz": 221, "highest_NQR_line_MHz": 36.7}, "Si": {"Vzz_1e21_V_per_m2": 3.04, "asymmetry": 0.95}}}, "structure": {"cell": {"a": 4.762, "b": 5.047, "c": 13.106}, "sites": [["Ba", "1a", 0, 0, 0], ["Ba", "1b", 0, 0.5, 0.4913], ["Ba", "1c", 0.5, 0, 0.2619], ["Ba", "1d", 0.5, 0.5, 0.7906], ["In", "1a", 0, 0, 0.7067], ["In", "1b", 0, 0.5, 0.1938], ["In", "1c", 0.5, 0, 0.5698], ["Si", "1d", 0.5, 0.5, 0.0688]], "relaxed_in": "r²SCAN", "starting_structure": "a calculated one from the Alexandria database"}, "ground_state": {"method": "r²SCAN", "program": "dft", "energy_above_hull_meV_per_atom": 39, "magnetic_order": "antiferromagnetic"}, "notes_on_the_results": {"notes": ["In 10²¹ V/m², Vzz comes out as +1.52 (asymmetry 0.62) at Ba2 and +0.68 (asymmetry 0.59) at Ba3. That isn't given as a value, since it changes much with the k-points.", "At In1, a coarser mesh of k-points changes the gradient by 6%.", "At Ba1, Ba4 and Si, a coarser mesh of k-points may change the gradient by up to a quarter, or by 0.04 × 10²¹ V/m² where it is small.", "Where the asymmetry is near 1, Vzz's sign and axis say little.", "The remaining notes are on the crystal's structure and ground state.", "Only some starts reach its moments, and DFT often gives such a metal moments that the real one lacks, so this one's may not be real.", "In its magnetic order, a distortion shifts atoms by up to 0.01 Å, which is averaged out in the structure that is given."]}, "run_times": {"this_property": ["r²SCAN single point with electric field gradients, 2 runs (16 atoms, spin-polarised): 4.5 min (320 k-points) and 15 min (144 k-points) on 16 vCPUs (AMD EPYC).", "r²SCAN single point (16 atoms, 144 k-points, spin-polarised): 13 min on 16 vCPUs (AMD EPYC).", "Together these used 8.6 vCPU-hours."]}}